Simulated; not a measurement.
{"formula": "Sr3MoO6", "space_group": "P2_1/c", "property": "phonon spectrum", "method": {"name": "harmonic phonons by finite displacements in r²SCAN", "program": "Our DFT code for the forces and phonopy 4.13 for the interpolation, with our own scripts for the force constants and sums", "known_error": "In our tests of r²SCAN, 11 of 136 crystals with a measured structure had an imaginary mode, and in 7 crystals whose lowest mode was at 20i to 73i cm⁻¹, VASP's lay within 9 cm⁻¹ of it."}, "notes": ["The force constants are from frozen waves at 8 distinct wavevectors, on a superlattice that is at least 11 Å across.", "The LO–TO splitting is from Born charges and ε∞ found by perturbation theory in our DFT code with r²SCAN.", "The zone's boundary is listed only where a wave doubles the cell.", "The dispersion's lines are in the reciprocal axes of the conventional cell, and run from Γ up to the wave that doubles the primitive cell. A point with * is interpolated, which is least sure for the lowest branches, and can make a real mode imaginary. At ζ = 0 the longitudinal modes have their shift for that direction.", "A negative frequency is an imaginary one.", "Wavevectors q are in the reciprocal axes of the conventional cell.", "The remaining notes are on the crystal's structure and ground state.", "The gap in r²SCAN is typically 20 to 30% too narrow, by our tests."], "caution": "Some of these results are doubtful; see the notes after them.", "structure": {"cell": {"a": 5.809, "b": 6.07, "c": 10.154, "beta": 124.84}, "sites": [["Sr", "2a", 0, 0, 0], ["Sr", "4e", 0.2598, 0.0532, 0.7453], ["Mo", "2d", 0.5, 0, 0.5], ["O", "4e", 0.1805, 0.0465, 0.2828], ["O", "4e", 0.2752, 0.6727, 0.0449], ["O", "4e", 0.3989, 0.2369, 0.0646]], "relaxed_in": "r²SCAN", "starting_structure": "a calculated one from the Alexandria database"}, "values": {"has_imaginary_modes": true, "most_imaginary_frequency_cm-1": -19, "most_imaginary_at": "q = (1/2, 0, 0)", "highest_frequency_cm-1": 768, "optical_frequencies_at_gamma_cm-1": [75, 83, 86, 93, 100, 104, 105, 112, 119, 121, 127, 133, 146, 149, 151, 159, 167, 167, 176, 176, 186, 204, 205, 205, 206, 226, 244, 247, 253, 261, 267, 285, 311, 326, 336, 344, 384, 391, 397, 409, 423, 430, 437, 439, 458, 498, 502, 516, 518, 537, 542, 543, 545, 583, 629, 765, 767], "frequencies_at_zone_boundary_cm-1": {"q = (1/2, 0, 0)": [-19, 57, 68, 69, 73, 80, 91, 93, 97, 98, 101, 117, 135, 139, 141, 144, 161, 166, 168, 170, 170, 186, 190, 190, 200, 200, 214, 216, 227, 233, 249, 255, 269, 274, 286, 293, 350, 355, 357, 366, 400, 406, 417, 428, 429, 440, 456, 459, 508, 518, 521, 528, 533, 546, 547, 548, 688, 696, 764, 765], "q = (0, 1/2, 1/2)": [48, 48, 69, 69, 85, 85, 86, 86, 98, 98, 106, 106, 141, 141, 146, 146, 170, 170, 171, 171, 180, 180, 182, 182, 201, 201, 212, 212, 236, 236, 245, 245, 274, 274, 302, 302, 348, 348, 364, 364, 408, 408, 421, 421, 426, 426, 452, 452, 515, 515, 525, 525, 545, 545, 545, 545, 693, 693, 763, 763], "q = (0, 0, 1/2)": [52, 52, 59, 59, 78, 78, 99, 99, 113, 113, 121, 121, 128, 128, 138, 138, 152, 152, 153, 153, 179, 179, 188, 188, 201, 201, 208, 208, 242, 242, 249, 249, 265, 265, 301, 301, 341, 341, 370, 370, 414, 414, 419, 419, 434, 434, 446, 446, 505, 505, 524, 524, 540, 540, 550, 550, 682, 682, 765, 765], "q = (1/2, 1/2, 0)": [53, 53, 75, 75, 80, 80, 90, 90, 94, 94, 105, 105, 121, 121, 132, 132, 147, 147, 162, 162, 178, 178, 192, 192, 206, 206, 209, 209, 240, 240, 258, 258, 275, 275, 296, 296, 364, 364, 386, 386, 389, 389, 414, 414, 437, 437, 453, 453, 514, 514, 522, 522, 558, 558, 573, 573, 644, 644, 765, 765], "q = (1/2, 1/2, 1/2)": [58, 58, 65, 65, 81, 81, 94, 94, 101, 101, 106, 106, 124, 124, 134, 134, 134, 134, 160, 160, 167, 167, 184, 184, 207, 207, 211, 211, 238, 238, 252, 252, 270, 270, 296, 296, 368, 368, 379, 379, 396, 396, 420, 420, 432, 432, 457, 457, 511, 511, 528, 528, 545, 545, 586, 586, 628, 628, 766, 766], "q = (0, 1/2, 0)": [62, 62, 71, 71, 80, 80, 93, 93, 100, 100, 115, 115, 116, 116, 154, 154, 158, 158, 168, 168, 170, 170, 184, 184, 207, 207, 217, 217, 234, 234, 243, 243, 281, 281, 303, 303, 359, 359, 360, 360, 405, 405, 417, 417, 440, 440, 445, 445, 510, 510, 533, 533, 549, 549, 550, 550, 678, 678, 764, 764], "q = (1/2, 0, 1/2)": [67, 67, 71, 71, 76, 76, 86, 86, 94, 94, 107, 107, 130, 130, 144, 144, 155, 155, 167, 167, 180, 180, 194, 194, 201, 201, 204, 204, 236, 236, 256, 256, 265, 265, 292, 292, 355, 355, 369, 369, 403, 403, 416, 416, 445, 445, 450, 450, 516, 516, 527, 527, 537, 537, 553, 553, 680, 680, 765, 765]}, "dispersion_cm-1": {"(ζ, 0, 0)": {"ζ = 0": [0, 0, 0, 75, 86, 90, 93, 103, 104, 105, 112, 121, 127, 127, 133, 149, 151, 153, 159, 167, 172, 176, 186, 195, 204, 205, 205, 220, 226, 244, 248, 253, 261, 268, 285, 311, 326, 337, 384, 385, 397, 409, 422, 423, 430, 437, 439, 458, 498, 502, 517, 537, 541, 542, 545, 583, 629, 704, 765, 767], "ζ = 1/4*": [42, 45, 59, 71, 78, 81, 91, 97, 101, 102, 113, 121, 122, 138, 142, 143, 147, 154, 163, 165, 170, 179, 185, 196, 205, 205, 209, 218, 230, 242, 244, 260, 262, 272, 288, 303, 338, 341, 368, 374, 403, 406, 418, 421, 432, 443, 448, 454, 505, 508, 522, 527, 541, 542, 547, 561, 664, 698, 766, 766], "ζ = 1/2": [-19, 57, 68, 69, 73, 80, 91, 93, 97, 98, 101, 117, 135, 139, 141, 144, 161, 166, 168, 170, 170, 186, 190, 190, 200, 200, 214, 216, 227, 233, 249, 255, 269, 274, 286, 293, 350, 355, 357, 366, 400, 406, 417, 428, 429, 440, 456, 459, 508, 518, 521, 528, 533, 546, 547, 548, 688, 696, 764, 765]}, "(0, ζ, 0)": {"ζ = 0": [0, 0, 0, 75, 83, 88, 93, 100, 104, 106, 112, 119, 122, 127, 133, 146, 151, 158, 167, 167, 172, 176, 177, 186, 204, 205, 206, 220, 229, 244, 247, 253, 261, 267, 285, 311, 336, 344, 375, 391, 397, 409, 416, 423, 430, 437, 439, 458, 498, 516, 517, 533, 542, 543, 545, 583, 629, 699, 765, 767], "ζ = 1/4*": [39, 46, 74, 75, 83, 83, 88, 90, 105, 111, 113, 117, 117, 125, 135, 143, 148, 157, 159, 169, 172, 178, 186, 191, 198, 204, 211, 225, 227, 240, 245, 255, 264, 280, 292, 308, 344, 348, 371, 383, 392, 411, 415, 424, 433, 439, 439, 454, 501, 516, 521, 536, 537, 544, 554, 573, 645, 695, 764, 766], "ζ = 1/2": [62, 62, 71, 71, 80, 80, 93, 93, 100, 100, 115, 115, 116, 116, 154, 154, 158, 158, 168, 168, 170, 170, 184, 184, 207, 207, 217, 217, 234, 234, 243, 243, 281, 281, 303, 303, 359, 359, 360, 360, 405, 405, 417, 417, 440, 440, 445, 445, 510, 510, 533, 533, 549, 549, 550, 550, 678, 678, 764, 764]}, "(0, 0, ζ)": {"ζ = 0": [0, 0, 0, 75, 86, 91, 93, 104, 105, 107, 112, 121, 127, 129, 133, 146, 149, 151, 159, 167, 169, 176, 186, 204, 205, 205, 206, 213, 226, 244, 250, 253, 261, 268, 285, 311, 326, 344, 384, 390, 397, 409, 411, 423, 430, 437, 439, 458, 502, 505, 517, 537, 537, 542, 545, 583, 629, 702, 765, 767], "ζ = 1/4*": [29, 32, 59, 70, 76, 80, 98, 100, 100, 108, 119, 126, 129, 134, 138, 140, 147, 153, 157, 161, 162, 181, 186, 201, 202, 204, 207, 209, 231, 243, 248, 258, 259, 268, 290, 308, 331, 345, 377, 378, 407, 412, 414, 422, 432, 436, 439, 454, 503, 506, 517, 535, 539, 540, 545, 565, 652, 698, 765, 766], "ζ = 1/2": [52, 52, 59, 59, 78, 78, 99, 99, 113, 113, 121, 121, 128, 128, 138, 138, 152, 152, 153, 153, 179, 179, 188, 188, 201, 201, 208, 208, 242, 242, 249, 249, 265, 265, 301, 301, 341, 341, 370, 370, 414, 414, 419, 419, 434, 434, 446, 446, 505, 505, 524, 524, 540, 540, 550, 550, 682, 682, 765, 765]}}, "density_of_states": {"bin_width_cm-1": 40, "percent_of_modes": [1, 7, 12, 11, 10, 9, 8, 3, 3, 5, 8, 4, 4, 8, 1, 0, 2, 1, 0, 3], "percent_imaginary": "<0.1"}, "mean_frequency_cm-1": null, "zero_point_energy_meV_per_atom": null, "vibrational_entropy_J_per_K_mol_atoms": null, "isochoric_heat_capacity_J_per_K_mol_atoms": null}, "ground_state": {"method": "r²SCAN", "program": "our DFT code", "energy_above_hull_meV_per_atom": 13, "magnetic_order": "none"}, "notes_on_the_results": {"notes": ["There are imaginary modes at 1 of the 8 wavevectors that were calculated. The lowest calculated mode is 19i cm⁻¹ at q = (1/2, 0, 0). It has 65% of its kinetic energy on Sr and 35% on O. O moves furthest. So the crystal would probably distort at 0 K, unless zero-point motion prevents it. Heat can make such a structure stable, which harmonic phonons can't show.", "The optical frequencies at Γ are without the shift of the longitudinal modes, which takes none above the highest.", "The sums over the modes don't count as values, since they need every mode to be real. With every imaginary mode taken as a real one of the same size, the sums over the zone give a mean frequency of 298 cm⁻¹, a zero-point energy of 55.4 meV per atom, and at 298 K an entropy of 24.3 and a heat capacity of 20.4 J/(K·mol of atoms). The lowest gap in the spectrum runs from 311 to 326 cm⁻¹.", "The remaining notes are on the crystal's structure and ground state.", "The crystal lies 13 meV per atom above another structure of this formula, one built by analogy with a form of Sr₃WO₆, in space group P1."]}, "run_times": {"this_property": ["Our DFT code, r²SCAN single point (20 atoms, 64 k-points): 19 s on 4 vCPUs (AMD EPYC).", "Our DFT code, r²SCAN single point, 145 runs: from 10 s (20 atoms, 64 k-points) to 54 s (40 atoms, 32 k-points) on 16 vCPUs, summing to 55 min.", "Our DFT code, r²SCAN DFPT permittivity and Born charges with their ground state (20 atoms, 60 k-points, further k-points of its own for the field's response): 31 s on 16 vCPUs (AMD EPYC).", "phonopy, phonon spectrum and thermal properties from given force constants (20 atoms): 5 s on 4 vCPUs (AMD EPYC).", "phonopy, phonon density of states from given force constants (20 atoms): 3 s on 4 vCPUs (AMD EPYC).", "phonopy, phonon dispersion from given force constants (20 atoms): 2 s on 4 vCPUs (AMD EPYC).", "Together these used 15 vCPU-hours."]}}